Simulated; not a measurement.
{"step": "C2H4* → CH2CH* + H*", "face": "Mo(321)", "about": "Part of a network of reactions for the thermal atomic layer deposition of Mo on itself. The slab was cut from the crystal at rev-vdW-DF2's lattice (a = 3.149 Å), and is 8.2 Å thick, with its lowest 45% of atoms held. It has narrow (110) terraces, between close-packed steps. In rev-vdW-DF2's tests of this slab with Cl, CO and an adatom, a finer k-mesh than the energies' moved an energy of adsorption by up to 0.02 eV (0.9%), a wider cell (where the site was the same) by 0.010 eV (0.5%), and more held layers by 0.007 eV (0.4%), where the percentages are of those energies' mean size.", "method": "Plane-wave PAW DFT in our DFT code. rev-vdW-DF2 made the structures and vibrations, from starts that learned potentials proposed, and r²SCAN+rVV10, optB88-vdW and RPBE are single points on those structures. optB88-vdW is close kin to rev-vdW-DF2, so their agreement shows little, and RPBE has no dispersion, so it binds large fragments too weakly. A star marks what is adsorbed. Each fragment is alone in its cell on a clean face, where a film that grows is crowded and rough. Energies are electronic, with no zero-point energy unless they say so. The slab is Mo66, with its lowest 30 atoms held, in a cell of 1.11 nm² by 25 Å, with a dipole correction. Its k-mesh is 2×2 shifted for structures and 3×3 for energies, which are extrapolated from a Gaussian smearing of 0.2 eV. Each energy had a search for lower electronic states. rev-vdW-DF2's also tested for a magnet, and the other methods have spin only where it found one. Wavenumbers are with the slab held still, so by the reduced mass the stretch of a bond to one of its atoms is too low, by up to about half where that atom is much the lighter. Reactants and products are each at their lowest found, and apart, from runs that aren't among those timed here. Free molecules and solids were relaxed in rev-vdW-DF2 too, in cells and meshes of their own, and each method has one cutoff for them and the slab. Atoms count as bonded within 1.22 times the sum of their covalent radii plus 0.1 Å, and hollows of different stacking aren't told apart.", "search": "The learned potential PET-MAD began 18 scans and 40 guesses with the bonds half made, and refined the lowest, which it also tried at 24 other places. Another learned potential climbed from 32 copies of the lowest tops. DFT tried 1 of the lowest paths, and a lower one may exist. Moves between sites and conformers are taken to be faster than the step. One calculator jumped between all these structures, which is the likely cause of any warning on its trajectory's energy.", "known_errors": ["Against 15 barriers of small molecules on Ru, Rh, Ir and NiAl, derived from measurements (three are those of functionals that match molecular beams, one of them RPBE), the mean absolute error was 0.41 eV (46% of the mean size) in rev-vdW-DF2, 0.50 (55%) in r²SCAN+rVV10, 0.35 (39%) in optB88-vdW and 0.16 (18%) in RPBE. On average rev-vdW-DF2 put the 7 from the gas 0.56 eV (77%) too low, the 5 splittings on the surface 0.29 eV (31%) too low and the 3 recombinations 0.28 eV (22%) too high. In rev-vdW-DF2, 29 differences between them of over 0.2 eV (0.87 on average) were 58% off, and 86% had the right sign. So rev-vdW-DF2 missed our pass mark (0.2 eV and 25%, with differences under 50% off and 85% right in sign). RPBE met it. Trends between faces are barely tested. No measured case had a halogen, a precursor or a large ligand, or was on Mo or a silicide.", "A random 162 steps were searched again on PET-MAD alone, about three times as hard and from another seed. In rev-vdW-DF2 its top was over 0.1 eV lower (about 14% of a typical barrier) in 24, and that much higher in 11. Only 10 of the lower ones were converged saddles that lead to the products, and those were at most 0.5 eV lower.", "As a test of the program alone, VASP made r²SCAN+rVV10 single points on the same structures for 1099 steps of smaller fragments without spin. Its barriers differed from our DFT code's by a mean 0.004 eV (0.6% of their mean size), and by at most 0.03."], "outcome": "The top is a saddle that was converged on DFT's forces, with a negative curvature along its mode. DFT relaxations from its two sides gave the structures before and after it. Those could stop at 0.05 eV/Å, so either may be a shelf and no true minimum.", "top_above_the_reactants_eV": {"rev-vdW-DF2": 0.57, "r²SCAN+rVV10": 0.61, "optB88-vdW": 0.62, "RPBE": 0.61, "range": "0.05 eV, 8% of their mean size (0.05 eV without RPBE)"}, "top_above_the_free_molecule_eV": {"rev-vdW-DF2": -1.24, "r²SCAN+rVV10": -1.48, "optB88-vdW": -0.99, "RPBE": -0.18, "range": "1.30 eV, 134% of their mean size (0.49 eV without RPBE)", "signs": "agree"}, "reaction_energy_eV": {"rev-vdW-DF2": -0.48, "r²SCAN+rVV10": -0.56, "optB88-vdW": -0.49, "RPBE": -0.5, "range": "0.08 eV, 16% of their mean size (0.08 eV without RPBE)", "signs": "agree"}, "rates": {"about": "By transition-state theory, at kT/h over the highest in free energy of the top and the two sides, with no tunnelling, diffusion or count of equivalent paths. Where two fragments meet, a constant is per site, and is to be multiplied by both coverages. The adsorbate's atoms vibrate harmonically on a rigid slab, with imaginary modes and those under 50 cm⁻¹ raised to that, which understates the entropy of what is loosely bound.", "°C": [200, 300, 400], "forward": {"rev-vdW-DF2_zero_point_change_to_the_top_eV": -0.16, "rev-vdW-DF2_prefactor_over_the_top_at_300_°C_per_s": "1.3e+13", "log10_rate_constant_per_s": {"rev-vdW-DF2": [8.7, 9.5, 10.1], "r²SCAN+rVV10": [8.2, 9.2, 9.8], "optB88-vdW": [8.1, 9.1, 9.8], "RPBE": [8.2, 9.2, 9.8], "range": [0.6, 0.4, 0.3], "range_without_RPBE": [0.6, 0.4, 0.3]}}, "backward": {"rev-vdW-DF2_zero_point_change_to_the_top_eV": -0.04, "rev-vdW-DF2_prefactor_over_the_top_at_300_°C_per_s": "1.2e+13", "log10_rate_constant_per_s": {"rev-vdW-DF2": [2.2, 4.1, 5.5], "r²SCAN+rVV10": [1.0, 3.2, 4.7], "optB88-vdW": [1.6, 3.7, 5.1], "RPBE": [1.5, 3.6, 5.1], "range": [1.2, 0.9, 0.8], "range_without_RPBE": [1.2, 0.9, 0.8]}}, "from_the_gas": {"about": "Of an ideal gas that is trapped at every collision, and then either leaves or takes this step, on 15 sites a nm².", "collisions_per_site_and_s_at_10_Pa": [15000.0, 14000.0, 13000.0], "log10_chance_per_collision": {"rev-vdW-DF2": [0.0, 0.0, 0.0], "r²SCAN+rVV10": [0.0, 0.0, 0.0], "optB88-vdW": [0.0, 0.0, 0.0], "RPBE": [-0.5, -0.9, -1.3], "range": [0.5, 0.9, 1.3], "range_without_RPBE": [0.0, 0.0, 0.0]}}}, "in_rev-vdW-DF2": {"apart": {"C2H4*": "C to 3 Mo (×2); H to 1 Mo (×3)", "CH2CH*": "C to 3 Mo (×2); H to 1 Mo (×2)", "H*": "H to 2 Mo"}, "along_the_path": {"before": {"eV_against_the_top_on_the_structures_mesh": -0.59, "parting_C4–H5_Å": 1.14, "bonded": "C to 3 Mo (×2); H to 1 Mo (×3)"}, "top": {"eV_against_the_top_on_the_structures_mesh": 0.0, "parting_C4–H5_Å": 1.57, "bonded": "C to 3 Mo (×2); H to 1 Mo (×3)"}, "after": {"eV_against_the_top_on_the_structures_mesh": -0.98, "parting_C4–H5_Å": 2.79, "bonded": "C to 3 Mo (×2); H to 1 Mo (×2); H to 3 Mo"}}, "at_the_top": {"bonds_to_the_slab_Å": {"C1–Mo(s)": [2.36, 2.39, 2.4], "H3–Mo(s)": [2.08], "C4–Mo(s)": [2.22, 2.24, 2.28], "H5–Mo(s)": [1.79], "H6–Mo(s)": [2.12]}, "own_bonds_Å": {"C1–H2": 1.12, "C1–H3": 1.15, "C1–C4": 1.5, "C4–H6": 1.14}, "bader_charge_e": -1.15, "bader_charges_e": {"C1": -0.41, "H2": 0.01, "H3": -0.03, "C4": -0.57, "H5": -0.15, "H6": 0.01}, "work_function_eV": {"clean": 4.45, "with_it": 4.27}, "d_band_centre_of_the_bonded_atoms_when_clean_eV": -0.19, "largest_move_of_a_slab_atom_Å": 0.1, "wavenumbers_cm-1": "1077i 264 267 333 353 428 539 615 666 934 1039 1116 1147 1282 1703 2425 2494 2753", "structure_Å": "C1 0.00 0.00 0.93; H2 -0.74 0.44 1.64; H3 0.51 -0.86 1.48; C4 1.01 1.04 0.51; H5 2.22 0.04 0.65; H6 0.91 1.96 1.18; Mo(s) -0.06 0.50 -1.38; Mo(s) -2.19 -0.32 0.02; Mo(s) -0.05 -2.21 -0.01; Mo(s) 0.91 2.97 -0.69; Mo(s) 2.87 1.02 -0.70"}}, "notes": ["No barrier was sought between the gas and its adsorbed state."], "run_times": ["a search for a fragment's poses with the learned potential PET-MAD (72 atoms): 157 s on 16 vCPUs (Intel Xeon).", "a search for a step's saddles with the learned potential PET-MAD (72 atoms): 364 s on 16 vCPUs (Intel Xeon).", "rev-vdW-DF2 search for a saddle and its ends in our DFT code, with the learned potential PET-MAD choosing the steps (72 atoms): 337 s on 16 vCPUs (AMD EPYC).", "rev-vdW-DF2 relaxation of a slab in our DFT code (66 atoms): 29 s on 16 vCPUs (AMD EPYC).", "rev-vdW-DF2 single point on a slab in our DFT code, with a search for lower electronic states, 3 runs (66 to 72 atoms): 16 to 300 s each on 16 vCPUs (AMD EPYC).", "r²SCAN+rVV10 single point on a slab in our DFT code, with a search for lower electronic states, 2 runs (66 to 72 atoms): 117 to 236 s each on 16 vCPUs (AMD EPYC, Intel Xeon).", "optB88-vdW single point on a slab in our DFT code, with a search for lower electronic states, 2 runs (66 to 72 atoms): 36 to 76 s each on 16 vCPUs (AMD EPYC, Intel Xeon).", "RPBE single point on a slab in our DFT code, with a search for lower electronic states, 2 runs (66 to 72 atoms): 34 to 46 s each on 16 vCPUs (AMD EPYC).", "searches for saddles and their ends with a learned potential, and not DFT (72 atoms): 26 s on one shared H100.", "rev-vdW-DF2 force constants of an adsorbate by finite differences in our DFT code (72 atoms): 1,333 s on 16 vCPUs (Intel Xeon)."]}